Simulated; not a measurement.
{"formula": "K4Na2Fe(HF2)3F6", "space_group": "P2", "property": "Bader charges", "method": {"name": "r²SCAN+U (U = 2.5 eV on Fe), with Bader's analysis of the density", "program": "our DFT code", "known_error": "In our tests on over 100 crystals, our DFT code's and VASP's mean charges of an element differed by 0.01 e in the median, and by about 0.3 e at most, in perchlorates, where our DFT code's match a calculation with all the electrons."}, "notes": ["A Bader charge is not an oxidation state: in a salt it's usually smaller, and in an alloy it also counts how the atoms share the space.", "Our own script averages the atoms' charges, and gives any maximum of the density on a bond between two like atoms of a non-metal or metalloid to those atoms.", "The remaining notes are on the crystal's structure and ground state.", "In our tests on five chlorides and bromides, the gap in r²SCAN with a U was up to 1.5 eV too narrow. We have tested no fluoride, whose gap may be several eV too narrow.", "r²SCAN+U can choose the wrong magnetic order, or give one to a crystal that really has none."], "caution": "The crystal's structure or ground state is in some doubt; see the notes after the results.", "values": {"mean_charges_e": {"K": 0.9, "Na": 0.9, "Fe": 2.12, "H": 0.73, "F": -0.81}, "mean_basin_volumes_Å3": {"K": 19.2, "Na": 7.5, "Fe": 7.1, "H": 0.8, "F": 15.6}}, "structure": {"cell": {"a": 5.8, "b": 5.936, "c": 8.403, "beta": 94.08}, "sites": [["K", "2e", 0.0661, 0, 0.7619], ["K", "2e", 0.4795, 0.4865, 0.2656], ["Na", "1a", 0, 0.5109, 0], ["Na", "1d", 0.5, 0.9872, 0.5], ["Fe", "1b", 0, 0.4903, 0.5], ["H", "1c", 0.5, 0.2629, 0], ["H", "2e", 0.3618, 0.893, 0.1283], ["F", "2e", -0.0005, 0.4892, 0.7315], ["F", "2e", 0.237, 0.719, 0.5135], ["F", "2e", 0.2372, 0.2587, 0.5119], ["F", "2e", 0.2511, 0.7947, 0.0381], ["F", "2e", 0.3038, 0.2797, 0.9844], ["F", "2e", 0.4614, 0.9775, 0.2361]], "relaxed_in": "r²SCAN+U (U = 2.5 eV on Fe)", "starting_structure": "a calculated one from the Materials Project"}, "ground_state": {"method": "r²SCAN+U", "program": "our DFT code", "energy_above_hull_meV_per_atom": 21, "magnetic_order": "ferromagnetic", "kind_of_order_is_decided_in_this_method": false}, "notes_on_the_results": {"notes": ["The remaining notes are on the crystal's structure and ground state.", "The magnetic order is undecided, since the lowest states are too close to rank with confidence.", "The gap depends on the order: in r²SCAN+U and on the same k-points, another state, with opposed spins and no net moment, has a gap that is 0.11 eV wider."]}, "run_times": {"this_property": ["Our DFT code, r²SCAN+U single point with Bader charges (22 atoms, 150 k-points, spin-polarised): 49 s on 16 vCPUs (Intel Xeon)."]}}